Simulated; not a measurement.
{"formula": "C7H7Cl2NO2S", "space_group": "P-1", "property": "spin–orbit splittings at the band edges", "method": {"name": "r²SCAN with spin–orbit coupling", "program": "dft", "known_error": "In our tests on 11 semiconductors with no atom heavier than tellurium, r²SCAN's split-off energies were typically 5% under the measured ones (in Carrier and Wei, arXiv:cond-mat/0403409), while its gaps are usually too narrow, and its spin splittings have had only one test against measurement (Sakano et al., arXiv:1205.3005)."}, "notes": ["The bands, and so the gap, were made self-consistent with spin–orbit coupling, with no atom moved.", "The crystal has an inversion, which with time reversal keeps every level twofold, so no band's spins are split.", "Coordinates of k are in the reciprocal axes of the conventional cell.", "The remaining notes are on the crystal's structure and ground state.", "In a crystal of molecules, the gap in r²SCAN+rVV10 was typically 35 to 45% narrower than by G₀W₀ in our tests."], "structure": {"cell": {"a": 5.089, "b": 8.243, "c": 10.827, "alpha": 79.57, "beta": 90.3, "gamma": 82.92}, "sites": [["C", "2i", 0.05, 0.269, 0.3448], ["C", "2i", 0.0617, 0.2836, 0.0875], ["C", "2i", 0.1002, 0.8186, 0.8412], ["C", "2i", 0.1049, 0.8252, 0.7115], ["C", "2i", 0.2163, 0.3686, 0.2727], ["C", "2i", 0.2211, 0.3764, 0.1432], ["C", "2i", 0.2469, 0.7814, 0.2674], ["H", "2i", 0.0465, 0.2622, 0.4455], ["H", "2i", 0.0705, 0.2878, -0.0128], ["H", "2i", 0.0998, 0.7531, 0.2036], ["H", "2i", 0.1609, 0.7905, 0.3581], ["H", "2i", 0.3271, 0.8955, 0.227], ["H", "2i", 0.3516, 0.4505, 0.0857], ["H", "2i", 0.3661, 0.4244, 0.4351], ["O", "2i", 0.3216, 0.3635, 0.6067], ["O", "2i", 0.371, 0.3891, 0.8304], ["N", "2i", 0.3828, 0.4481, 0.3396], ["S", "2i", 0.4883, 0.3811, 0.7111], ["Cl", "2i", 0.2836, 0.9403, 0.913], ["Cl", "2i", 0.2982, 0.9522, 0.6175]], "relaxed_in": "r²SCAN+rVV10", "starting_structure": "a measured one from the Crystallography Open Database"}, "values": {"r²SCAN_gap_without_the_coupling_eV": 3.71, "r²SCAN_gap_with_the_coupling_eV": 3.71, "valence_top_at": "near k = (0.38, −0.08, 0.33)", "conduction_bottom_at": "zone-boundary point k = (0.5, 0.5, 0)", "valence_spin_splitting_meV": 0, "valence_spin_splitting_coefficient_α_eV_Å": 0, "conduction_spin_splitting_meV": 0, "conduction_spin_splitting_coefficient_α_eV_Å": 0}, "ground_state": {"method": "r²SCAN+rVV10", "program": "dft", "energy_above_hull_meV_per_atom": 289, "magnetic_order": "none"}, "notes_on_the_results": {"notes": ["Without the coupling, neither edge is a threefold level that lies clear of the other bands, so no split-off energy is given.", "The remaining notes are on the crystal's structure and ground state.", "Its volume ends 7% smaller than in the measured structure from which it began. The calculation leaves out thermal and zero-point expansion."]}, "run_times": {"this_property": ["r²SCAN single point, 2 runs (40 atoms): 10 s (24 k-points) and 25 s (96 k-points) on 16 vCPUs (Intel Xeon).", "r²SCAN single point with band energies, 3 runs (40 atoms, 24 k-points): from 9 s (bands at 52 k-points) to 37 s (bands at 110 k-points) on 16 vCPUs (Intel Xeon), summing to 60 s.", "r²SCAN+SOC single point with band energies (40 atoms, 24 k-points, with a search for the band edges over many further k-points): 35 s on 16 vCPUs (Intel Xeon).", "Together these used 35 vCPU-minutes."]}}